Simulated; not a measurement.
{"formula": "Ti5Fe4Ni", "space_group": "P4/mmm", "property": "relaxed structure and formation energy", "method": {"name": "r²SCAN", "program": "dft", "known_error": "On magnetic metals in our tests, it missed measured formation enthalpies by 0.08 eV per atom and volumes by 2% on average. Its competing phases and elements may have used any of our builds. Put on one zero, their energies agreed within 0.13 meV per atom in nine of ten, but about one magnetic run in fifty ended in another state."}, "notes": ["A learned potential took the relaxation's first steps, and DFT finished it. No distortion of lower symmetry was looked for, except any that an order of spins or orbitals brings, so the crystal may be unstable against one.", "The hull is built from a list of measured and predicted phases of these elements, in the same method. Most of those were relaxed by a learned potential and then loosely by DFT, which in a few left the potential's cell as it was.", "In our tests the cohesive energies of 22 transition metals missed by 0.4 eV per atom on average, and a compound carries its elements' errors in proportion.", "The states at the Fermi level are averaged over about 0.1 eV.", "A label such as Ti1 counts that element's sites, in the structure's order.", "The formation energy is relative to ω-Ti (lower in r²SCAN than its usual form), ferromagnetic bcc Fe and ferromagnetic fcc Ni.", "Our list of phases has no other structure of this formula, so none was compared.", "r²SCAN puts the magnetic metals Cr, Fe and Co too low in energy beside many of their compounds, so one that has been made can seem unstable, most of all where that element is among its competing phases. In our tests, the formation energies of CoSb, Co₂P, Zr₂Co, HfCo₂, FeGe, FeSi and Cr₃Si lay about 0.1 to 0.2 eV per atom above measured ones, but those of Pt's alloys with Cr or Fe (CrPt₃, FePt, FePt₃ and Fe₃Pt) lay about as far below.", "r²SCAN can give a metal moments that are too large, or that the real one lacks, and can choose the wrong order."], "structure": {"cell": {"a": 2.97, "c": 14.874}, "sites": [["Ti", "1a", 0, 0, 0], ["Ti", "2g", 0, 0, 0.1986], ["Ti", "2g", 0, 0, 0.3965], ["Fe", "2h", 0.5, 0.5, 0.1], ["Fe", "2h", 0.5, 0.5, 0.3017], ["Ni", "1d", 0.5, 0.5, 0.5]], "relaxed_in": "r²SCAN", "before_relaxation": {"source": "a calculated one from the Alexandria database", "space_group": "P4/mmm", "cell": {"a": 2.944, "c": 15.048}, "sites": [["Ti", "1a", 0, 0, 0], ["Ti", "2g", 0, 0, 0.1973], ["Ti", "2g", 0, 0, 0.3951], ["Fe", "2h", 0.5, 0.5, 0.0988], ["Fe", "2h", 0.5, 0.5, 0.2968], ["Ni", "1d", 0.5, 0.5, 0.5]]}}, "values": {"formation_energy_eV_per_atom": -0.247, "energy_above_hull_meV_per_atom": 16, "cohesive_energy_eV_per_atom": 4.92, "band_gap_eV": 0.0, "states_at_fermi_level_per_eV_per_atom": 0.49, "unenhanced_sommerfeld_coefficient_mJ_per_K2_per_mol_of_atoms": 1.15, "density_g_per_cm3": 6.6, "volume_Å3_per_atom": 13.12, "magnetic_order": "ferrimagnetic", "kind_of_order_is_decided_in_this_method": true, "net_moment_μB_per_formula_unit": 1.37, "dimensions_of_bonding": 3, "is_polar": false, "nearest_neighbours_Å": {"Ti–Fe": 2.53, "Ti–Ni": 2.6}, "neighbours": {"Ti1": "8 Fe at 2.57 Å and 6 Ti (2 at 2.95 and 4 at 2.97 Å)", "Ti2": "8 Fe (4 at 2.56 and 4 at 2.60 Å) and 6 Ti (1 at 2.94, 1 at 2.95 and 4 at 2.97 Å)", "Ti3": "4 Fe at 2.53 Å, 4 Ni at 2.60 Å and 6 Ti (1 at 2.94, 4 at 2.97 and 1 at 3.08 Å)", "Fe1": "8 Ti (4 at 2.56 and 4 at 2.57 Å) and 6 Fe (4 at 2.97, 1 at 2.98 and 1 at 3.00 Å)", "Fe2": "8 Ti (4 at 2.53 and 4 at 2.60 Å), 1 Ni at 2.95 Å and 5 Fe (4 at 2.97 and 1 at 3.00 Å)", "Ni": "8 Ti at 2.60 Å, 2 Fe at 2.95 Å and 4 Ni at 2.97 Å"}, "lowest_mixture_of_other_formulas": [{"formula": "TiFe", "space_group": "Pm-3m", "share_of_atoms": 0.8, "formation_energy_eV_per_atom": -0.228, "structure_is_from": "the Materials Project"}, {"formula": "TiNi", "space_group": "Cmcm", "share_of_atoms": 0.2, "formation_energy_eV_per_atom": -0.4, "structure_is_from": "the Materials Project"}], "energy_above_that_mixture_meV_per_atom": 16}, "notes_on_the_results": {"notes": ["The relaxed crystal is itself among the listed phases, one from Alexandria."]}, "run_times": {"relaxation_and_ground_state": ["The learned potential PET-OMat, first guess at the structure, which DFT may not use (10 atoms): 12 s on 4 vCPUs (AMD EPYC).", "r²SCAN single point, 4 runs (10 atoms, spin-polarised): from 28 s (64 k-points) to 1.8 min (392 k-points, light settings) on 4 vCPUs, summing to 5.1 min.", "r²SCAN single point, 4 runs (spin-polarised, light settings): from 51 s to 1.8 min (both of those: 20 atoms, 200 k-points) on 16 vCPUs (AMD EPYC), summing to 5.7 min.", "r²SCAN relaxation, 6 runs (spin-polarised): from 29 s (10 atoms, 324 k-points, 8 steps) to 2.8 min (10 atoms, 324 k-points, 20 steps) on 16 vCPUs (AMD EPYC), summing to 5.7 min.", "r²SCAN single point, 46 runs (10 atoms): from 10 s (507 k-points, light settings) to 1.9 min (676 k-points, spin-polarised) on 4 vCPUs, summing to 42 min.", "r²SCAN single point, 19 runs (20 atoms, spin-polarised): from 15 s (196 k-points, light settings) to 55 s (200 k-points, light settings) on 16 vCPUs (AMD EPYC), summing to 8.9 min.", "r²SCAN single point with band energies (10 atoms, 648 k-points, bands at 169 k-points, spin-polarised): 27 s on 16 vCPUs (AMD EPYC).", "Together these used 8.7 vCPU-hours."]}}